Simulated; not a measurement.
{"step": "CH2NH* → CHNH* + H*", "face": "RuAl(100)", "about": "Part of a network of reactions for the thermal atomic layer deposition of RuAl on itself. The slab was cut from the crystal at rev-vdW-DF2's lattice (a = 2.993 Å), and is 8.8 Å thick, with its lowest 57% of atoms held and Al outermost. In rev-vdW-DF2 it had the lowest surface energy of 8 endings of 5 low-index faces that aren't polar, each in its smallest cell, at chemical potentials midway between those of the film's equilibria with its two neighbouring solids. In rev-vdW-DF2's tests of this slab with Cl, CO and an adatom, a finer k-mesh than the energies' moved an energy of adsorption by up to 0.02 eV (0.9%), a wider cell (where the site was the same) by 0.02 eV (0.9%), and more held layers by 0.02 eV (1.2%), where the percentages are of those energies' mean size.", "method": "Plane-wave PAW DFT in our DFT code. rev-vdW-DF2 made the structures and vibrations, from starts that learned potentials proposed, and r²SCAN+rVV10, optB88-vdW and RPBE are single points on those structures. optB88-vdW is close kin to rev-vdW-DF2, so their agreement shows little, and RPBE has no dispersion, so it binds large fragments too weakly. A star marks what is adsorbed. Each fragment is alone in its cell on a clean face, where a film that grows is crowded and rough. Energies are electronic, with no zero-point energy unless they say so. The slab is Al48Ru36, with its lowest 48 atoms held, in a cell of 1.07 nm² by 25 Å, with a dipole correction. Its k-mesh is 2×2 shifted for structures and 3×3 for energies, which are extrapolated from a Gaussian smearing of 0.2 eV. Each energy had a search for lower electronic states. rev-vdW-DF2's also tested for a magnet, and the other methods have spin only where it found one. Wavenumbers are with the slab held still, so by the reduced mass the stretch of a bond to one of its atoms is too low, by up to about half where that atom is much the lighter. Reactants and products are each at their lowest found, and apart, from runs that aren't among those timed here. Free molecules and solids were relaxed in rev-vdW-DF2 too, in cells and meshes of their own, and each method has one cutoff for them and the slab. Atoms count as bonded within 1.22 times the sum of their covalent radii plus 0.1 Å, and hollows of different stacking aren't told apart.", "search": "The learned potential PET-MAD began 18 scans and 40 guesses with the bonds half made, and refined the lowest, which it also tried at 24 other places. Another learned potential climbed from 32 copies of the lowest tops. DFT tried 1 of the lowest paths, and a lower one may exist. Moves between sites and conformers are taken to be faster than the step. One calculator jumped between all these structures, which is the likely cause of any warning on its trajectory's energy.", "known_errors": ["Against 15 barriers of small molecules on Ru, Rh, Ir and NiAl, derived from measurements (three are those of functionals that match molecular beams, one of them RPBE), the mean absolute error was 0.41 eV (46% of the mean size) in rev-vdW-DF2, 0.50 (55%) in r²SCAN+rVV10, 0.35 (39%) in optB88-vdW and 0.16 (18%) in RPBE. On average rev-vdW-DF2 put the 7 from the gas 0.56 eV (77%) too low, the 5 splittings on the surface 0.29 eV (31%) too low and the 3 recombinations 0.28 eV (22%) too high. In rev-vdW-DF2, 29 differences between them of over 0.2 eV (0.87 on average) were 58% off, and 86% had the right sign. So rev-vdW-DF2 missed our pass mark (0.2 eV and 25%, with differences under 50% off and 85% right in sign). RPBE met it. Trends between faces are barely tested. No measured case had a halogen, a precursor or a large ligand, or was on Mo or a silicide.", "A random 162 steps were searched again on PET-MAD alone, about three times as hard and from another seed. In rev-vdW-DF2 its top was over 0.1 eV lower (about 14% of a typical barrier) in 24, and that much higher in 11. Only 10 of the lower ones were converged saddles that lead to the products, and those were at most 0.5 eV lower.", "As a test of the program alone, VASP made r²SCAN+rVV10 single points on the same structures for 1099 steps of smaller fragments without spin. Its barriers differed from our DFT code's by a mean 0.004 eV (0.6% of their mean size), and by at most 0.03."], "outcome": "The top is a saddle that was converged on DFT's forces, with a negative curvature along its mode. DFT relaxations from its two sides gave the structures before and after it. Those could stop at 0.05 eV/Å, so either may be a shelf and no true minimum.", "top_above_the_reactants_eV": {"rev-vdW-DF2": 0.62, "r²SCAN+rVV10": 0.68, "optB88-vdW": 0.61, "RPBE": 0.6, "range": "0.08 eV, 13% of their mean size (0.07 eV without RPBE)"}, "top_above_the_free_molecule_eV": {"rev-vdW-DF2": -1.13, "r²SCAN+rVV10": -1.01, "optB88-vdW": -1.21, "RPBE": -0.58, "range": "0.63 eV, 64% of their mean size (0.20 eV without RPBE)", "signs": "agree"}, "reaction_energy_eV": {"rev-vdW-DF2": 0.28, "r²SCAN+rVV10": 0.39, "optB88-vdW": 0.22, "RPBE": 0.18, "range": "0.21 eV, 79% of their mean size (0.17 eV without RPBE)", "signs": "agree"}, "rates": {"about": "By transition-state theory, at kT/h over the highest in free energy of the top and the two sides, with no tunnelling, diffusion or count of equivalent paths. Where two fragments meet, a constant is per site, and is to be multiplied by both coverages. The adsorbate's atoms vibrate harmonically on a rigid slab, with imaginary modes and those under 50 cm⁻¹ raised to that, which understates the entropy of what is loosely bound.", "°C": [200, 300, 400], "forward": {"rev-vdW-DF2_zero_point_change_to_the_top_eV": -0.14, "rev-vdW-DF2_prefactor_over_the_top_at_300_°C_per_s": "8.6e+12", "log10_rate_constant_per_s": {"rev-vdW-DF2": [7.8, 8.7, 9.4], "r²SCAN+rVV10": [7.1, 8.2, 9.0], "optB88-vdW": [7.9, 8.8, 9.5], "RPBE": [8.0, 8.9, 9.6], "range": [0.9, 0.7, 0.6], "range_without_RPBE": [0.8, 0.6, 0.5]}}, "backward": {"rev-vdW-DF2_zero_point_change_to_the_top_eV": -0.03, "rev-vdW-DF2_prefactor_over_the_top_at_300_°C_per_s": "3.9e+12", "log10_rate_constant_per_s": {"rev-vdW-DF2": [9.3, 9.9, 10.3], "r²SCAN+rVV10": [9.8, 10.3, 10.6], "optB88-vdW": [8.8, 9.4, 9.9], "RPBE": [8.4, 9.2, 9.7], "range": [1.4, 1.1, 0.9], "range_without_RPBE": [1.0, 0.9, 0.7]}}, "from_the_gas": {"about": "Of an ideal gas that is trapped at every collision, and then either leaves or takes this step, on 15 sites a nm².", "collisions_per_site_and_s_at_10_Pa": [15000.0, 14000.0, 13000.0], "log10_chance_per_collision": {"rev-vdW-DF2": [0.0, 0.0, 0.0], "r²SCAN+rVV10": [0.0, 0.0, 0.0], "optB88-vdW": [0.0, 0.0, 0.0], "RPBE": [0.0, 0.0, -0.1], "range": [0.0, 0.0, 0.1], "range_without_RPBE": [0.0, 0.0, 0.0]}}}, "in_rev-vdW-DF2": {"apart": {"CH2NH*": "C to 1 Al; N to 2 Al", "CHNH*": "C to 1 Al; N to 1 Al", "H*": "H to 1 Al"}, "along_the_path": {"before": {"eV_against_the_top_on_the_structures_mesh": -0.49, "parting_C1–H2_Å": 1.11, "bonded": "C to 1 Al; N to 1 Al"}, "top": {"eV_against_the_top_on_the_structures_mesh": 0.0, "parting_C1–H2_Å": 1.66, "bonded": "C to 1 Al; H to 1 Al; N to 1 Al"}, "after": {"eV_against_the_top_on_the_structures_mesh": -0.3, "parting_C1–H2_Å": 2.97, "bonded": "C to 1 Al; H to 1 Al; N to 1 Al"}}, "at_the_top": {"bonds_to_the_slab_Å": {"C1–Al(s)": [2.06], "H2–Al(s)": [1.77], "N4–Al(s)": [1.94]}, "own_bonds_Å": {"C1–H3": 1.1, "C1–N4": 1.35, "N4–H5": 1.03}, "bader_charge_e": -1.61, "bader_charges_e": {"C1": -0.03, "H2": -0.52, "H3": 0.01, "N4": -1.4, "H5": 0.33}, "work_function_eV": {"clean": 3.36, "with_it": 3.42}, "largest_move_of_a_slab_atom_Å": 0.21, "wavenumbers_cm-1": "679i 164 247 343 430 519 604 817 879 1127 1223 1339 1376 2946 3342", "structure_Å": "C1 0.00 0.00 1.99; H2 -1.07 1.24 1.71; H3 0.21 0.41 2.99; N4 -0.60 -1.21 1.96; H5 -1.03 -1.53 2.83; Al(s) 0.87 0.40 0.17; Al(s) -1.54 1.95 0.16; Al(s) -0.75 -2.02 0.19"}}, "notes": ["No barrier was sought between the gas and its adsorbed state."], "run_times": ["a search for a fragment's poses with the learned potential PET-MAD (89 atoms): 139 s on 16 vCPUs (Intel Xeon).", "a search for a step's saddles with the learned potential PET-MAD (89 atoms): 433 s on 16 vCPUs (AMD EPYC).", "rev-vdW-DF2 search for a saddle and its ends in our DFT code, with the learned potential PET-MAD choosing the steps (89 atoms): 412 s on 16 vCPUs (AMD EPYC).", "rev-vdW-DF2 relaxation of a slab in our DFT code (84 atoms): 28 s on 16 vCPUs (AMD EPYC).", "rev-vdW-DF2 single point on a slab in our DFT code, with a search for lower electronic states, 3 runs (84 to 89 atoms): 19 to 306 s each on 16 vCPUs (AMD EPYC).", "r²SCAN+rVV10 single point on a slab in our DFT code, with a search for lower electronic states, 2 runs (84 to 89 atoms): 89 to 217 s each on 16 vCPUs (AMD EPYC).", "optB88-vdW single point on a slab in our DFT code, with a search for lower electronic states, 2 runs (84 to 89 atoms): 42 to 46 s each on 16 vCPUs (AMD EPYC).", "RPBE single point on a slab in our DFT code, with a search for lower electronic states, 2 runs (84 to 89 atoms): 21 to 29 s each on 16 vCPUs (AMD EPYC).", "searches for saddles and their ends with a learned potential, and not DFT (89 atoms): 24 s on one shared H100.", "rev-vdW-DF2 force constants of an adsorbate by finite differences in our DFT code (89 atoms): 446 s on 16 vCPUs (AMD EPYC)."]}